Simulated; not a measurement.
{"formula": "PbO2", "space_group": "P4_2/mnm", "property": "relaxed structure and ground state", "method": {"name": "r²SCAN", "program": "ABINIT 10.8.3", "in_general": "The crystal is relaxed with density functional theory in ABINIT, a plane-wave PAW code, using r²SCAN, a meta-GGA functional, with spin. DFT starts from a learned potential's guess (PET-MAD or PET-OMat) where that lies near the starting structure, and from the starting structure too where the guess goes far. A few collinear magnetic orders are tried wherever a moment survives, and the relaxation keeps the starting symmetry unless such an order lowers it. All this is at 0 K, for perfectly ordered crystals, without zero-point energy, spin–orbit coupling, a Hubbard U or long-range dispersion forces. ABINIT's PAW files are the JTH set, which was made with PBE.", "caveats": ["With this program's PAW files, the formation energies of some oxides, nitrides and fluorides lay 0.04 to 0.07 eV per atom from another program's in tests."]}, "structure": {"cell": {"a": 4.999, "c": 3.413}, "sites": [["Pb", "2a", 0, 0, 0], ["O", "4f", 0.3074, 0.3074, 0]], "relaxed_in": "r²SCAN", "starting_structure": "a measured one from the Crystallography Open Database", "before_relaxation": {"space_group": "P4_2/mnm", "cell": {"a": 4.958, "c": 3.388}, "sites": [["Pb", "2a", 0, 0, 0], ["O", "4f", 0.3072, 0.3072, 0]]}}, "values": {"volume_Å3_per_atom": 14.21, "density_g_per_cm3": 9.31, "formation_energy_eV_per_atom": -0.926, "band_gap_eV": 0.0, "magnetic_order": "none"}, "measured": ["Measured at an unlisted temperature: a = 4.958 Å and c = 3.388 Å (Bolzan et al., Acta Crystallographica B, 1997; COD 9014175). The relaxed volume is 2.4% larger. In the measured cell, the relaxed fractional coordinates put every atom within 0.01 Å of its measured place."], "notes_on_the_results": {"notes": ["Relaxed PbO₂: space group P4_2/mnm, 6 atoms in the primitive cell, 14.21 Å³ per atom, 9.31 g/cm³", "Neighbours: Pb has 6 O (2 at 2.17 and 4 at 2.18 Å) [PbO₆ octahedron, angles 77 to 103°]. O has 3 Pb (1 at 2.17 and 2 at 2.18 Å). The shortest Pb–Pb distance is 3.41 Å.", "Formation energy: −0.926 eV per atom, from fcc Pb (space group Fm-3m) and O₂ molecules.", "Magnetism: no moments survive from a start with parallel spins.", "Band gap (r²SCAN): none, or under 0.05 eV, as the valence and conduction bands touch or nearly do. The density of states at the Fermi level, averaged over about 0.1 eV, is 0.05 per eV per atom."]}, "run_times": {"this_calculation": ["ABINIT, r²SCAN single point, 2 runs (6 atoms): 55 s (54 k-points, spin-polarised, light settings) and 59 s (216 k-points) on 16 vCPUs (AMD EPYC).", "The learned potential PET-OMat, finite-difference Hessian to precondition DFT's relaxation (6 atoms): 8 s on 4 vCPUs (AMD EPYC).", "ABINIT, r²SCAN relaxation (6 atoms, 175 k-points, 2 steps): 72 s on 16 vCPUs (AMD EPYC).", "ABINIT, r²SCAN single point with band energies (6 atoms, 216 k-points, bands at 591 k-points): 3.0 min on 16 vCPUs (AMD EPYC).", "Together these used 99 vCPU-minutes."]}}